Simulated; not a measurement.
{"formula": "IrAl6Ge2", "space_group": "P-62m", "property": "Bader charges", "method": {"name": "r²SCAN, with Bader's analysis of the density", "program": "our DFT code", "known_error": "In our tests on over 100 crystals, our DFT code's and VASP's mean charges of an element differed by 0.01 e in the median, and by about 0.3 e at most, in perchlorates, where our DFT code's match a calculation with all the electrons."}, "notes": ["Sites are numbered by element in the order of the structure's list, and are given only where an element's atoms differ by 0.05 e or more.", "A Bader charge is not an oxidation state: in a salt it's usually smaller, and in an alloy it also counts how the atoms share the space.", "Our own script averages the atoms' charges, and gives any maximum of the density on a bond between two like atoms of a non-metal or metalloid to those atoms.", "Electrons between the atoms, as in an electride, count as an atom's unless the density has a maximum there.", "The values leave out spin–orbit coupling."], "values": {"mean_charges_e": {"Ir": -5.15, "Al": 1.62, "Ge": -2.29}, "charges_of_unlike_sites_e": {"Al1": 1.36, "Al2": 1.89}, "mean_basin_volumes_Å3": {"Ir": 38.0, "Al": 8.8, "Ge": 28.8}}, "structure": {"cell": {"a": 6.721, "c": 3.801}, "sites": [["Ir", "1a", 0, 0, 0], ["Al", "3f", 0.3784, 0, 0], ["Al", "3g", 0.7482, 0, 0.5], ["Ge", "2d", "1/3", "2/3", 0.5]], "relaxed_in": "r²SCAN", "starting_structure": "a calculated one from the Alexandria database"}, "ground_state": {"method": "r²SCAN", "program": "our DFT code", "energy_above_hull_meV_per_atom": 72, "magnetic_order": "none"}, "run_times": {"this_property": ["Our DFT code, r²SCAN single point with Bader charges (9 atoms, 832 k-points): 30 s on 4 vCPUs (AMD EPYC)."]}}